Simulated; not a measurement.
{"formula": "InSn4Bi", "space_group": "C2/m", "property": "Mössbauer parameters", "of": {"nucleus": "119Sn"}, "method": {"name": "r²SCAN", "program": "dft", "known_error": "In our tests its isomer shifts missed 27 measured ones by 0.12 mm/s on average, and its splittings were typically a quarter off, and too large for tin(II)."}, "notes": ["The parameters are for atoms at rest. Velocities are for the γ ray of 23.87 keV. The splitting has the sign of eQVzz, for the excited level's tabulated quadrupole moment Q of −132 mb (Stone, IAEA, INDC(NDS)-0833, 2021). A site's number counts its element's sites in the structure's order.", "The isomer shift is against CaSnO₃ or SnO₂, from the density at the nucleus by a straight line that is fitted to the measured shifts of 27 sites. How well it ranks similar crystals hasn't been tested.", "Spin–orbit coupling is left out, which can move the gradients at and beside In, Sn and Bi. In our tests it moved some heavy elements' by next to nothing, and Bi's in Bi₂Se₃ by over half.", "The remaining notes are on the crystal's structure and ground state.", "r²SCAN puts grey tin, the reference for Sn, about 0.1 eV per atom too far below white tin, the metal (against the real difference in Mehl et al., arXiv:2010.07168). So a metal's formation energy can be about 0.1 eV too high for each Sn atom, as our fit to measured intermetallics also finds, with a wide scatter. That changes its energy above the hull only where elemental Sn is a competing phase."], "caution": "Some of these results are doubtful; see the notes after them.", "values": {"sites": {"Sn1": {"isomer_shift_mm_per_s": 2.94, "quadrupole_splitting_mm_per_s": 0.3, "Vzz_1e21_V_per_m2": -3.54, "asymmetry": 0.37, "Vzz_axis": "towards a neighbouring Sn"}, "Sn2": {"isomer_shift_mm_per_s": 2.87, "quadrupole_splitting_mm_per_s": -0.1}}, "mean_isomer_shift_mm_per_s": 2.91}, "structure": {"cell": {"a": 8.954, "b": 5.446, "c": 7.004, "beta": 94.39}, "sites": [["In", "2a", 0, 0, 0], ["Sn", "4i", 0.33, 0, 0.3178], ["Sn", "4i", 0.3389, 0, 0.8726], ["Bi", "2c", 0, 0, 0.5]], "relaxed_in": "r²SCAN", "starting_structure": "a calculated one from the Alexandria database"}, "ground_state": {"method": "r²SCAN", "program": "dft", "energy_above_hull_meV_per_atom": 219, "magnetic_order": "none"}, "notes_on_the_results": {"notes": ["At Sn1, a coarser mesh of k-points changes the quadrupole splitting by 0.02 mm/s.", "At Sn2, a coarser mesh of k-points changes the quadrupole splitting by 0.03 mm/s.", "So its gradient, in 10²¹ V/m², isn't given as a value: Vzz = +1.15 along a and η = 0.56.", "By Löwdin's projections, Sn1's valence shell holds 1.73 s and 2.25 p electrons, of which the p orbital along the axis of Vzz holds 0.77 electrons, and the two across it 0.74 each on average; Sn2's valence shell holds 1.64 s and 2.28 p electrons, of which the p orbital along the axis of Vzz holds 0.75 electrons, and the two across it 0.77 each on average. These counts move charge from anions to cations, so they compare only between sites with like neighbours, and to about 0.03 electron. In our tests an imbalance of under 0.2 electron followed the gradient poorly. In a few test crystals an s electron was worth about +3.6 mm/s of shift, and a p electron −0.4."]}, "run_times": {"this_property": ["r²SCAN single point with electric field gradients, 2 runs (6 atoms): 15 s (1,152 k-points) and 20 s (2,268 k-points) on 16 vCPUs (AMD EPYC).", "r²SCAN single point (6 atoms, 576 k-points): 29 s on 4 vCPUs (AMD EPYC).", "Together these used 11 vCPU-minutes."]}}